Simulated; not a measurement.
{"formula": "Pd8InSb2", "space_group": "C2/m", "property": "plasma frequency and Fermi velocity", "method": {"name": "r²SCAN", "program": "The DFT code and BoltzTraP2 26.3.1", "known_error": "In our tests on 28 metals, its plasma frequencies missed the measured ones by 13% in the median and were mostly too high, most of all in the magnets Fe and FeSn, at 1.7 and 2.6 times the measured."}, "notes": ["BoltzTraP2 interpolated the bands from 2577 irreducible k-points. The sums over the Fermi surface are at 300 K, without spin–orbit coupling. The plasma frequency is Drude's, unscreened. All electrons are taken to have one mean free path λ, which isn't calculated. Correlations that make electrons heavier are left out."], "structure": {"cell": {"a": 14.855, "b": 4.115, "c": 6.425, "beta": 110.36}, "sites": [["Pd", "4i", 0.0882, 0, 0.459], ["Pd", "4i", 0.1744, 0, 0.9308], ["Pd", "4i", 0.3417, 0, 0.7701], ["Pd", "4i", 0.466, 0, 0.2519], ["In", "2a", 0, 0, 0], ["Sb", "4i", 0.3036, 0, 0.3306]], "relaxed_in": "r²SCAN", "starting_structure": "a calculated one from the Alexandria database"}, "values": {"plasma_frequency_eV": 4.52, "rms_fermi_velocity_1e5_m_per_s": 6.02, "resistivity_times_mean_free_path_1e-16_ohm_m2": 15.3, "lowest_plasma_frequency_eV": 4.0, "highest_plasma_frequency_eV": 4.86, "resistivity_times_mean_free_path_along_best_axis_1e-16_ohm_m2": 13.2, "resistivity_times_mean_free_path_along_worst_axis_1e-16_ohm_m2": 18.7}, "ground_state": {"method": "r²SCAN", "program": "dft", "energy_above_hull_meV_per_atom": 43, "magnetic_order": "none"}, "notes_on_the_results": {"notes": ["The plasma frequency is 4.86 eV along b, 4.65 at 13° from the normal to the ab plane and 4.00 at 13° from a, with a root mean square of 4.52. On their own k-mesh, these sums have 0.36 states per eV and atom at the Fermi level.", "The resistivity times λ is 13.2 × 10⁻¹⁶ Ω m² along b, 15.0 at 14° from the normal to the ab plane and 18.7 at 14° from a, with a harmonic mean of 15.3."]}, "run_times": {"this_property": ["r²SCAN single point with band energies, 9 runs (11 atoms, 240 k-points): from 14 s (bands at 121 k-points) to 28 s (bands at 320 k-points) on 16 vCPUs (AMD EPYC), summing to 3.6 min.", "BoltzTraP2, band interpolation and Boltzmann transport, 4 runs (11 atoms, 5 bands): from 5 s (121 irreducible k-points) to 33 s (2,577 irreducible k-points) on 4 vCPUs (AMD EPYC), summing to 52 s.", "Together these used 62 vCPU-minutes."]}}